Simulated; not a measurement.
{"formula": "Na2CeTiS4", "space_group": "P2/m", "property": "plasma frequency and Fermi velocity", "method": {"name": "r²SCAN", "program": "The DFT code and BoltzTraP2 26.3.1", "known_error": "In our tests on 28 metals, its plasma frequencies missed the measured ones by 13% in the median and were mostly too high, most of all in the magnets Fe and FeSn, at 1.7 and 2.6 times the measured."}, "notes": ["BoltzTraP2 interpolated the bands from 1639 irreducible k-points. The sums over the Fermi surface are at 300 K, without spin–orbit coupling, averaged over magnetic domains. The plasma frequency is Drude's, unscreened. All electrons are taken to have one mean free path λ, which isn't calculated. Correlations that make electrons heavier are left out.", "These are the figures of the magnetic order that is given, and can change much with that order.", "Where Ce's 4f states lie at the Fermi level, their correlation can make the real velocity and plasma frequency far lower.", "The remaining notes are on the crystal's structure and ground state.", "r²SCAN leaves the 4f electron of trivalent Ce at the Fermi level, which can make an insulator a metal. A partly filled 4f shell has several states in r²SCAN, and a calculation can end in one that is up to 0.1 eV per atom above the lowest.", "Without a U, r²SCAN can turn an insulating sulfide or selenide with moments into a metal, as r²SCAN did GaV₄S₈ in our tests, though most such metals had no gap in HSE06 either.", "r²SCAN can give a metal moments that are too large, or that the real one lacks, and can choose the wrong order."], "caution": "The crystal's structure or ground state is in some doubt; see the notes after the results.", "values": {"plasma_frequency_eV": 0.39, "rms_fermi_velocity_1e5_m_per_s": 0.66, "resistivity_times_mean_free_path_1e-16_ohm_m2": 274, "lowest_plasma_frequency_eV": 0.3, "highest_plasma_frequency_eV": 0.48, "resistivity_times_mean_free_path_along_best_axis_1e-16_ohm_m2": 203, "resistivity_times_mean_free_path_along_worst_axis_1e-16_ohm_m2": 498, "spin_polarisation_of_current_percent": 100}, "structure": {"cell": {"a": 6.735, "b": 3.908, "c": 6.995, "beta": 108.74}, "sites": [["Na", "1a", 0, 0, 0], ["Na", "1e", 0.5, 0.5, 0], ["Ce", "1f", 0, 0.5, 0.5], ["Ti", "1g", 0.5, 0, 0.5], ["S", "2m", 0.2696, 0, 0.7301], ["S", "2n", 0.2852, 0.5, 0.2847]], "relaxed_in": "r²SCAN", "starting_structure": "a calculated one from the Alexandria database"}, "ground_state": {"method": "r²SCAN", "program": "dft", "energy_above_hull_meV_per_atom": 73, "magnetic_order": "ferromagnetic", "kind_of_order_is_decided_in_this_method": false}, "notes_on_the_results": {"notes": ["The plasma frequency is 0.48 eV at 7° from a, 0.37 along b and 0.30 at 7° from the normal to the ab plane, with a root mean square of 0.39.", "The resistivity times λ is 203 × 10⁻¹⁶ Ω m² at 5° from a, 249 along b and 498 at 5° from the normal to the ab plane, with a harmonic mean of 274.", "The mean plasma frequency is 0.39 eV for the majority spin and 0.00 eV for the minority spin, which add in squares. In these sums the two spins have 0.29 and 0.00 states per eV and atom. With one relaxation time, the current's spin polarisation is 100%, in favour of the majority spin.", "The remaining notes are on the crystal's structure and ground state.", "The magnetic order is undecided, since the lowest states are too close to rank with confidence.", "Relaxing the crystal in its magnetic order failed or led to another order, so its structure is not its own minimum.", "A distortion to a lower symmetry strains the crystal by up to 0.4% and shifts atoms by up to 0.04 Å, which is averaged out in the structure that is given."]}, "run_times": {"this_property": ["r²SCAN single point with band energies, 6 runs (8 atoms, 490 k-points, spin-polarised): from 29 s (bands at 320 k-points) to 2.8 min (bands at 820 k-points) on 16 vCPUs, summing to 8.3 min.", "BoltzTraP2, band interpolation and Boltzmann transport, 3 runs (8 atoms, 5 bands): from 5 s (211 irreducible k-points) to 11 s (1,639 irreducible k-points) on 4 vCPUs (Intel Xeon), summing to 21 s.", "Together these used 2.2 vCPU-hours."]}}